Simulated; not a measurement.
{"formula": "La3AmZr4O14", "space_group": "R-3m", "property": "effective masses", "method": {"name": "r²SCAN without spin–orbit coupling or phonons, as the bare bands' conductivity masses, averaged over each edge's carriers at 300 K", "program": "The DFT code and BoltzTraP2 26.3.1"}, "notes": ["A carrier's mass is the harmonic mean over directions.", "The distance to the next band is the least at one k-point, among the states within 0.1 eV of the edge.", "A density-of-states mass is that of one band with both spins which would hold as many carriers.", "The moments are held in their order, which a real crystal may have lost at 300 K. Another order, even of nearly the same energy, can halve or double a heavy mass.", "Values are capped at 50 mₑ. A heavier mass is only rough, and the interpolation's noise can make it far too light.", "In reality an actinide's 5f bands are much changed by spin–orbit coupling and by correlation, which are left out, so the figures for any edge that is made of them are only a rough guide.", "Coordinates of k are in the reciprocal axes of the conventional cell.", "The remaining notes are on the crystal's structure and ground state.", "Nearly all the compounds of Am from which the hull is built are copies of like elements' compounds, so a missing competing phase is likelier than usual.", "A partly filled 5f shell has several states in r²SCAN, and a calculation can end in one that is up to 0.1 eV per atom above the lowest, with another gap and another ranking of the magnetic orders. In our tests against measurement, r²SCAN bound trivalent americium too weakly, by about 0.8 eV for each Am atom, and tetravalent by 0.4. So it can make americium divalent where it really isn't.", "The ground state's moments on americium are the spins alone, without the orbital moments that spin–orbit coupling brings. In trivalent americium, the usual kind, the orbital moment cancels the spin, so americium may really have no moment.", "r²SCAN puts the filled 5f levels of americium too high and the empty ones too low, so the real gap may be much wider than r²SCAN's, as it was by 1.5 to 2 eV in our tests of three dioxides.", "With spin–orbit coupling a gap in r²SCAN is usually too narrow, so it needn't be nearer the real one than the gap without.", "r²SCAN can choose the wrong magnetic order, or give one to a crystal that really has none."], "caution": "Some of these results are doubtful; see the notes after them.", "values": {"electron_mass_mₑ": 22, "electron_masses_by_direction_mₑ": {"in the ab plane": 15, "along c": "over 50"}, "electron_density_of_states_mass_mₑ": 8.3, "effective_density_of_conduction_states_at_300_K_per_cm3": 6e+20, "conduction_bottom_at": "zone-boundary point k = (0, 0, 1.5)", "distance_to_the_next_conduction_band_of_its_spin_eV": 1.56, "distance_to_the_conduction_bottom_of_the_other_spin_eV": 1.63, "hole_mass_mₑ": 19, "hole_masses_by_direction_mₑ": {"in the ab plane": 30, "along c": 11}, "hole_density_of_states_mass_mₑ": 13, "effective_density_of_valence_states_at_300_K_per_cm3": 1.1e+21, "valence_top_at": "near k = (0.19, 0.14, 0.05)", "distance_to_the_next_valence_band_of_its_spin_eV": 0.18, "distance_to_the_valence_top_of_the_other_spin_eV": 1.89}, "structure": {"cell": {"a": 7.62, "c": 18.666}, "sites": [["La", "9d", 0.5, 0, 0.5], ["Am", "3a", 0, 0, 0], ["Zr", "3b", 0, 0, 0.5], ["Zr", "9e", 0.5, 0, 0], ["O", "6c", 0, 0, 0.1222], ["O", "18h", 0.1381, 0.8619, 0.444], ["O", "18h", 0.1389, 0.8611, 0.694]], "relaxed_in": "r²SCAN", "starting_structure": "a guess, made by putting other elements into another crystal's structure, with its cell estimated from like compounds, by learned potentials and a fit to DFT's volumes"}, "ground_state": {"method": "r²SCAN", "program": "dft", "energy_above_hull_meV_per_atom": 1, "magnetic_order": "ferromagnetic", "kind_of_order_is_decided_in_this_method": false}, "notes_on_the_results": {"notes": ["Electrons, whose edge lies at the zone-boundary point k = (0, 0, 1.5): 15.0 mₑ in the ab plane and 660 along c, with a harmonic mean of 22.3. Their density-of-states mass, that of one band with both spins which would hold as many carriers as all their valleys do, is 8.32 mₑ. At the edge's own wavevector, the next band of its spin lies 1.94 eV higher. Among the states within 0.1 eV of the edge, that vertical distance falls to about 1.56 eV. The other spin's edge lies about 1.63 eV higher.", "The gap of these bands, 0.88 eV, is well under HSE06's, 3.48, so their edges may be other states than the real ones, or have other shapes.", "The remaining notes are on the crystal's structure and ground state.", "The magnetic order is undecided, since the lowest states are too close to rank with confidence. The spins lie 7.6 Å or more apart and hardly couple, so they would be paramagnetic at all but the lowest temperatures."], "on_the_method": {"known_error": "We have no test on magnets or on bands as narrow as its electrons' and holes', whose masses depend strongly on the functional, and whose real carriers often hop as small polarons."}}, "run_times": {"this_property": ["r²SCAN single point with band energies, 5 runs (22 atoms, 128 k-points, spin-polarised): from 28 s (bands at 1 k-point) to 2.2 min (bands at 320 k-points) on 16 vCPUs, summing to 6.2 min.", "BoltzTraP2, band interpolation and Boltzmann transport (22 atoms, 4 bands, 121 irreducible k-points): 2 s on 4 vCPUs (AMD EPYC).", "Together these used 99 vCPU-minutes."]}}